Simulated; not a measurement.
{"film": "amorphous In–Ga oxide (In:Ga = 2:1)", "defect": "an added water molecule", "series": "Water molecules in amorphous In–Ga oxide (In:Ga = 2:1), from site to site", "method": "Plane-wave PAW DFT in our DFT code, at the one k-point (¼, ¼, ¼) and at the film's own fixed lattice. r²SCAN found the structures, with the middle of a smooth cutoff at 330 eV in the searches and then at 540 eV. HSE06, DD-PBE0 and HISS are single points at those structures, at 510 eV. DD-PBE0 has 1/ε∞ = 0.259 of exact exchange, by the film's calculated ε∞, and HISS is a double range-separated hybrid. An even number of electrons was relaxed without spin, and then tested for a lower magnetic state in r²SCAN, but not in the hybrids. \"HSE06, relaxed\" is no single point, but has each structure converged again in HSE06. At each charge DFT relaxed starting structures about the site. Where a first round of those gave a form of the wanted sort, with an even number of electrons, a learned potential proposed more. The lowest form of that sort was taken, which needn't be the lowest in the cell. Where hops were searched, it then settled, step by step, into any lower minimum that it reaches with its charge kept, either over less than 0.2 eV or, if that minimum is no hop away, by a way no higher than its lowest hop. The film wasn't annealed about it. Only the neutral molecule was searched, whole or split into two hydroxyls. For those, each H in turn was also tried on every O within 6 Å of the chosen one, so they needn't be neighbours. The first starts lay within about 3.5 Å of the chosen O, and were followed wherever they relaxed to. No dispersion correction was added, which would lower a molecule's energy in the film. Its turning and rattling are treated as harmonic vibrations, which is crude in a wide void. A formation energy counts from the free molecule at rest. The edges are from a 2×2×2 mesh through Γ. Electrons that spread over more than a quarter of the atoms are the band's, and give no value. Atoms' charges and spins, lengths and harmonic wavenumbers are r²SCAN's, the last with all but the defect's own atoms held. A free energy adds the ideal gases, those atoms' modes and an O₂'s spin states, less the chosen O's three modes for each O of the film that those atoms include or replace, and no other change in the film's vibrations or edges. To see whether the glass itself had relaxed, each of r²SCAN's forms was undone and relaxed, which can miss a gain. A form one hop away wasn't, and may include one. It's the end of a hop that was recorded, and others may end lower. In, Ga and Zn count as bonded to O, F or N within 2.65, 2.35 and 2.5 Å, and to Cl within 0.35 more. Two anions are bonded within 2.1 Å, or 2.3 with Cl. A metal's count of O leaves out an added O₂. Its bond to O is broken or made if it passes that length by 0.15 Å on both sides. Coordinates are in Å from the middle of the defect's anions, or from the O that has most of a lone hole, as are a form's distances to the chosen site and to other forms. The film's change leaves out any atom that is added or taken out, with its bonds.", "film's_making": "The film is modelled by 8 cubic, periodic and stoichiometric cells of 180 atoms, with no surface and no hydrogen of their own. A learned potential cooled each from a melt, at 10 K/ps from 1,900 to 700 K, at no pressure. r²SCAN relaxed the cells to zero pressure, though a cube keeps a shear stress of about 1 GPa, and aged them: it put a vacancy (neutral, and +2) or a proton at each O, or a hydride beside each metal atom, relaxed, undid that and relaxed again, and kept any form that was over 0.04 eV lower with no O–O or metal–metal bond. A wider search can still find lower ones. A sputtered or ALD film isn't made so, and its structure may differ.", "known_errors": "At 30 sites of ten such defects in three compositions, r²SCAN's search was repeated with up to twice the starts and other random shakes. Of their 55 forms, 51 kept their energy within 0.05 eV. The other four differed by 0.3 to 0.5 eV (20 to 35% of r²SCAN's mean gap), two each way, so a search can miss a lower form. In cells four times as large, relaxed again in r²SCAN at the lower cutoff and with no new search, 55 formation energies moved by 0.13 eV, and 39 levels by 0.12 (root mean squares; both about 9% of that gap). Those of charged added O, of two holes and of two trapped electrons moved by up to 0.5. At the same structures, 16 r²SCAN levels differed in VASP by 0.04 eV, and 47 formation energies by 0.08 (root mean squares; 3 and 6% of that gap).", "lab_check": "No energy or level of this defect in an amorphous film was compared with a measurement, so those and their trends with composition are unchecked. In crystals, the enthalpies of making Zn(OH)₂, GaOOH and In(OH)₃ from their metals' oxides and water vapour were compared with measured ones, at 298 K and with r²SCAN's harmonic modes. HSE06's were 20% off (0.14 eV for each H₂O; a root mean square), within our bar of 0.2 eV, DD-PBE0's 19%, HISS's 18% and r²SCAN's 6%. HSE06's changes between metals were off by 97% of the measured changes (0.2 eV), which misses our bar of 50%, mostly as it binds GaOOH's water too weakly. The other hybrids' were about as far off, and r²SCAN's by 25%.", "cell": {"atoms": "In48 Ga24 O108", "side_Å": 13.2, "film's_density_g/cm³": 6.44}, "site": "cell 5, site 177, an O that was chosen beside its cell's widest void", "cell's_gap_eV": {"r²SCAN": 1.41, "HSE06": 2.38, "DD-PBE0": 3.16, "HISS": 3.32, "HSE06, relaxed": 2.33}, "charges": [{"charge": "0", "starting_structures": "177", "it_is": "two hydroxyls", "its_anions": [{"atom": "O", "its_metals_(and_how_many_O_each_has)": "Ga at 2.00 Å (5 O), In at 2.18 Å (6 O), In at 2.24 Å (6 O)", "Bader_charge_e": -1.31}, {"atom": "O", "its_metals_(and_how_many_O_each_has)": "In at 2.27 Å (6 O), In at 2.27 Å (6 O), In at 2.39 Å (6 O)", "Bader_charge_e": -1.24}], "hydrogen": [{"nearest_O_Å": 0.97, "next_O_Å": 2.12, "between_those_O_Å": 2.62, "nearest_O's_metals": "In at 2.27 Å (6 O), In at 2.27 Å (6 O), In at 2.39 Å (6 O)", "other_H_Å": 8.939, "Bader_charge_e": 0.56}, {"nearest_O_Å": 1.022, "next_O_Å": 1.49, "between_those_O_Å": 2.49, "nearest_O's_metals": "Ga at 2.00 Å (5 O), In at 2.18 Å (6 O), In at 2.24 Å (6 O)", "other_H_Å": 8.939, "Bader_charge_e": 0.62}], "from_the_chosen_site_Å": 7.1, "film's_change": {"furthest_move": "O by 1.01 Å", "move_over_0.5_Å": "5 O", "bonds_broken": "5 In–O and 1 Ga–O", "bonds_made": "2 In–O"}, "its_own_atoms'_wavenumbers_cm⁻¹": [3669, 2607, 1231, 1178, 984, 590, 502, 402, 386, 366, 311, 244], "formation_energy_eV": {"r²SCAN": -0.99, "HSE06, relaxed": -0.71}, "to_add_for_a_free_energy_eV": {"against": "0.01 bar of H₂O"}, "lowest_form_of_the_other_sort": {"it_is": "a whole molecule", "its_anions": [{"atom": "O", "its_metals_(and_how_many_O_each_has)": "In at 2.39 Å (7 O)", "Bader_charge_e": -1.29}], "hydrogen": [{"nearest_O_Å": 0.997, "next_O_Å": 1.64, "between_those_O_Å": 2.58, "nearest_O's_metals": "In at 2.39 Å (7 O)", "other_H_Å": 1.617, "Bader_charge_e": 0.62}, {"nearest_O_Å": 0.996, "next_O_Å": 1.61, "between_those_O_Å": 2.58, "nearest_O's_metals": "In at 2.39 Å (7 O)", "other_H_Å": 1.617, "Bader_charge_e": 0.62}], "from_the_chosen_site_Å": 2.57, "film's_change": {"furthest_move": "O by 0.14 Å"}, "its_own_atoms'_wavenumbers_cm⁻¹": [3058, 3032, 1628, 1131, 1001, 842, 334, 299, 249], "formation_energy_eV": {"r²SCAN": -0.12, "HSE06": 0.26, "DD-PBE0": 0.24, "HISS": 0.22}, "to_add_for_a_free_energy_eV": {"against": "0.01 bar of H₂O", "100 °C": 0.87}}}], "two_hydroxyls_over_the_whole_molecule_eV": {"r²SCAN": -0.87, "HSE06": -1.07, "DD-PBE0": -1.09, "HISS": -1.39}, "notes": ["In the form of the other sort, relaxing in HSE06 led to another structure, with a move of 0.6 Å, so that has no value.", "HSE06's relaxation of the perfect film moved an atom by 0.6 Å, so its formation energies may include a change of the film's own."], "note_on_the_runs": "A run of rough relaxations has up to four, with the time of all and the steps of the longest.", "run_times": ["rough r²SCAN relaxations of a search, in our DFT code, 48 runs (180 to 183 atoms): 114 to 2,667 s each on 4 vCPUs (AMD EPYC, Intel Xeon).", "relaxations with a learned potential, and not DFT (183 atoms): 9 s on one shared H100.", "r²SCAN relaxation and single point, in our DFT code, 4 runs (180 to 183 atoms): 230 to 415 s each on 8 vCPUs (AMD EPYC).", "single points in HSE06, DD-PBE0, HISS, with the search for lower states, in our DFT code, 2 runs (183 atoms): 44 to 59 s each on one H100.", "HSE06 relaxation and single point, in our DFT code, 2 runs (183 atoms): 26 to 42 s each on one H100.", "r²SCAN force constants by finite differences, in our DFT code, 3 runs (180 to 183 atoms): 341 to 2,254 s each on 8 vCPUs (AMD EPYC, Intel Xeon).", "the molecule H₂O in each method, with its modes, in our DFT code (3 atoms): 230 s on 8 vCPUs (AMD EPYC).", "rough r²SCAN relaxations of a search, in our DFT code (180 atoms): 73 s on 8 vCPUs (AMD EPYC).", "single points in HSE06, DD-PBE0, HISS, with the search for lower states, in our DFT code (180 atoms): 40 s on one H200.", "HSE06 relaxation and single point, in our DFT code (180 atoms): 22 s on one H200.", "single points in r²SCAN, HSE06, DD-PBE0, HISS, with the search for lower states, in our DFT code (180 atoms): 133 s on one H200.", "single points in HSE06, with the search for lower states, in our DFT code (180 atoms): 39 s on one H200."]}